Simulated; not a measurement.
{"formula": "Zr4FeIr", "space_group": "I422", "property": "relaxed structure and formation energy", "method": {"name": "r²SCAN", "program": "dft", "known_error": "On magnetic metals in our tests, it missed measured formation enthalpies by 0.08 eV per atom and volumes by 2% on average. Its competing phases and elements may have used any of our builds. Put on one zero, their energies agreed within 0.13 meV per atom in nine of ten, but about one magnetic run in fifty ended in another state."}, "notes": ["A learned potential took the relaxation's first steps, and DFT finished it. No distortion of lower symmetry was looked for, except any that an order of spins or orbitals brings, so the crystal may be unstable against one.", "The values with spin–orbit coupling rest on a further run, with no atom moved and the spins started along c. All the others leave it out.", "The hull is built from a list of measured and predicted phases of these elements, in the same method. Most of those were relaxed by a learned potential and then loosely by DFT, which in a few left the potential's cell as it was.", "In our tests the cohesive energies of 22 transition metals missed by 0.4 eV per atom on average, and a compound carries its elements' errors in proportion.", "The states at the Fermi level are averaged over about 0.1 eV.", "The formation energy is relative to ω-Zr (lower in r²SCAN than its usual form), ferromagnetic bcc Fe and fcc Ir.", "Our list of phases has no other structure of this formula, so none was compared.", "r²SCAN puts the magnetic metals Cr, Fe and Co too low in energy beside many of their compounds, so one that has been made can seem unstable, most of all where that element is among its competing phases. In our tests, the formation energies of CoSb, Co₂P, Zr₂Co, HfCo₂, FeGe, FeSi and Cr₃Si lay about 0.1 to 0.2 eV per atom above measured ones, but those of Pt's alloys with Cr or Fe (CrPt₃, FePt, FePt₃ and Fe₃Pt) lay about as far below.", "r²SCAN can give a metal moments that are too large, or that the real one lacks, and can choose the wrong order."], "structure": {"cell": {"a": 6.419, "c": 5.771}, "sites": [["Zr", "8j", 0.1772, 0.6772, 0.25], ["Fe", "2a", 0, 0, 0], ["Ir", "2b", 0, 0, 0.5]], "relaxed_in": "r²SCAN", "before_relaxation": {"source": "a calculated one, made by putting other elements into a structure from the Materials Project or the Crystallography Open Database and relaxing it with the learned potential PET-OMat", "space_group": "I422", "cell": {"a": 6.43, "c": 5.707}, "sites": [["Zr", "8j", 0.1747, 0.6747, 0.25], ["Fe", "2a", 0, 0, 0], ["Ir", "2b", 0, 0, 0.5]]}}, "values": {"formation_energy_eV_per_atom": -0.357, "energy_above_hull_meV_per_atom": 75, "cohesive_energy_eV_per_atom": 6.12, "band_gap_eV": 0.0, "states_at_fermi_level_per_eV_per_atom": 0.77, "unenhanced_sommerfeld_coefficient_mJ_per_K2_per_mol_of_atoms": 1.81, "density_g_per_cm3": 8.56, "volume_Å3_per_atom": 19.82, "magnetic_order": "antiferromagnetic", "kind_of_order_is_decided_in_this_method": true, "net_moment_μB_per_formula_unit": 0.0, "formation_energy_with_spin_orbit_eV_per_atom": -0.36, "band_gap_with_spin_orbit_eV": 0.0, "states_at_fermi_level_with_spin_orbit_per_eV_per_atom": 0.76, "dimensions_of_bonding": 3, "is_polar": false, "nearest_neighbours_Å": {"Zr–Fe": 2.77, "Zr–Ir": 2.77}, "neighbours": {"Zr": "2 Fe at 2.77 Å, 2 Ir at 2.77 Å and 11 Zr at 3.17 to 3.67 Å", "Fe": "8 Zr at 2.77 Å and 2 Ir at 2.89 Å", "Ir": "8 Zr at 2.77 Å and 2 Fe at 2.89 Å"}, "lowest_mixture_of_other_formulas": [{"formula": "Zr2Ir", "space_group": "Pnma", "share_of_atoms": 0.5, "formation_energy_eV_per_atom": -0.765, "structure_is_from": "Alexandria"}, {"formula": "ZrFe2", "space_group": "Fd-3m", "share_of_atoms": 0.25, "formation_energy_eV_per_atom": -0.199, "structure_is_from": "the Materials Project"}, {"formula": "Zr", "share_of_atoms": 0.25}], "energy_above_that_mixture_meV_per_atom": 75}, "run_times": {"relaxation_and_ground_state": ["r²SCAN single point, 2 runs (6 atoms, spin-polarised): 13 s (72 k-points) and 74 s (9×9×9 k-mesh) on 4 vCPUs (Intel Xeon).", "r²SCAN relaxation (6 atoms, 7×7×7 k-mesh, spin-polarised, 5 steps): 70 s on 4 vCPUs (Intel Xeon Platinum 8124M).", "r²SCAN single point, 9 runs: from 4 s (6 atoms, 360 k-points, light settings) to 40 s (12 atoms, 180 k-points, spin-polarised, light settings) on 4 vCPUs (AMD EPYC), summing to 3.5 min.", "r²SCAN single point, 10 runs (spin-polarised): from 17 s (12 atoms, 180 k-points, light settings) to 62 s (24 atoms, 128 k-points, light settings) on 16 vCPUs (AMD EPYC), summing to 5.0 min.", "r²SCAN relaxation, 3 runs (spin-polarised): from 21 s (6 atoms, 256 k-points, 8 steps) to 28 s (12 atoms, 128 k-points, 6 steps) on 16 vCPUs (AMD EPYC), summing to 73 s.", "r²SCAN single point with band energies (12 atoms, 360 k-points, bands at 106 k-points, spin-polarised): 36 s on 16 vCPUs (AMD EPYC).", "r²SCAN single point with density of states (12 atoms, 5×5×5 k-mesh, 10×10×10 k-mesh for the density of states, spin-polarised): 24 s on 16 vCPUs (AMD EPYC).", "r²SCAN+SOC single point with density of states (12 atoms, 5×5×5 k-mesh, 10×10×10 k-mesh for the density of states): 70 s on 16 vCPUs (AMD EPYC).", "Together these used 2.6 vCPU-hours."]}}